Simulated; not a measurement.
{"formula": "TiVO4", "space_group": "Cm", "property": "a calculation that gave no result", "of": {"calculation": "magnetocrystalline anisotropy", "settings": {"functional": "r2SCAN", "self-consistent": false}}, "method": {"name": "magnetocrystalline anisotropy, for the crystal as relaxed in r²SCAN+U (U = 1.4 eV on Ti and 1 eV on V)", "program": "dft"}, "notes": ["The remaining notes are on the crystal's structure and ground state.", "r²SCAN+U can choose the wrong magnetic order, or give one to a crystal that really has none.", "A U can give moments to a compound with one d electron that really has none, as it does the metal SrVO₃, and VO₂, whose ions really pair."], "structure": {"cell": {"a": 10.226, "b": 3.829, "c": 3.694, "beta": 110.49}, "sites": [["Ti", "2a", 0, 0, 0], ["V", "2a", 0.263, 0, 0.7097], ["O", "2a", 0.0526, 0, 0.5463], ["O", "2a", 0.223, 0, 0.214], ["O", "2a", 0.4612, 0, 0.9515], ["O", "2a", 0.8012, 0, 0.7953]], "relaxed_in": "r²SCAN+U (U = 1.4 eV on Ti and 1 eV on V)", "starting_structure": "a calculated one from the Materials Project"}, "ground_state": {"method": "r²SCAN+U", "program": "dft", "energy_above_hull_meV_per_atom": 25, "magnetic_order": "ferromagnetic"}, "notes_on_the_results": {"notes": ["The anisotropy is not settled, since second variation couldn't be solved, and self-consistent runs alone aren't made for an order of so low a symmetry. The finest k-mesh has 243 points, with a smearing of 0.05 eV.", "The remaining notes are on the crystal's structure and ground state.", "Another structure of this formula, one from Alexandria in space group C2/m, lies 23 meV per atom below the crystal."]}, "run_times": {"this_calculation": ["r²SCAN single point with force-theorem magnetic anisotropy, stopped by an error (6 atoms, 243 k-points, spin-polarised): 15 s on 16 vCPUs (AMD EPYC).", "r²SCAN single point (6 atoms, 243 k-points, spin-polarised): 25 s on 4 vCPUs (AMD EPYC).", "pymatgen, Ewald sums of magnetic dipoles: 1 s on 4 vCPUs (Intel Xeon).", "Together these used 5.7 vCPU-minutes."]}}